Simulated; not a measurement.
{"formula": "K2HfH6", "space_group": "P-62m", "property": "refractive index and optical absorption", "method": {"name": "r²SCAN by independent particles, moved to HSE06's gap, without excitons, local fields, phonons or spin–orbit coupling", "program": "dft", "known_error": "In our tests on 54 crystals with direct gaps over 1.2 eV, it missed the refractive index measured below the gap by 3% on average, while Abbe numbers were about a quarter too high, and absorption near the edge was often only half the measured."}, "notes": ["Coordinates of k are in the reciprocal axes of the conventional cell.", "The remaining notes are on the crystal's structure and ground state.", "The gap in r²SCAN is typically 20 to 30% too narrow, by our tests."], "caution": "Some of these results are doubtful; see the notes after them.", "values": {"refractive_index_at_long_wavelengths": 1.88, "electronic_permittivity": 3.52, "refractive_index_at_589_nm": 1.93, "refractive_index_at_589_nm_by_polarisation": {"across c": 1.9, "along c": 1.99}, "birefringence_at_long_wavelengths": 0.081, "birefringence_at_589_nm": 0.092, "abbe_number": 24, "onset_of_direct_absorption_at_1_per_μm_eV": 5.24, "onset_above_band_gap_eV": 0.36, "onset_of_direct_absorption_at_10_per_μm_eV": 5.26, "direct_absorption_at_589_nm_per_μm": 0, "efficiency_of_an_ideal_solar_cell_0.5_μm_thick_by_direct_absorption_percent": 0.0}, "structure": {"cell": {"a": 6.318, "c": 3.257}, "sites": [["K", "2c", "1/3", "2/3", 0], ["Hf", "1b", 0, 0, 0.5], ["H", "3f", 0.1972, 0, 0], ["H", "3g", 0.6916, 0, 0.5]], "relaxed_in": "r²SCAN", "starting_structure": "a guess, made by putting other elements into another crystal's structure, and relaxing or resizing it with learned potentials"}, "ground_state": {"method": "r²SCAN", "program": "dft", "energy_above_hull_meV_per_atom": 0, "magnetic_order": "none"}, "notes_on_the_results": {"notes": ["Every transition is moved up by 0.70 eV, which makes the least direct gap 5.24 eV, as in HSE06. The band gap in HSE06 is 4.88 eV, and without phonons nothing is absorbed between the two.", "The transition across r²SCAN's least direct gap, at a point near k = (0.49, 0, 0.24), is allowed: its Kane energy 2|p|²/m is 1.43 eV, as a mean over polarisations (0.49 across c and 3.3 along c). Another strong transition lies only 0.13 eV higher, and isn't counted.", "Up to 12 eV, the mean ε₂, smoothed by 0.1 eV, has peaks of 7.4 at 5.6 eV, 5.9 at 6.8 eV and 4.0 at 9.3 eV.", "Spin–orbit coupling, which is left out, narrows the least direct gap by 0.10 eV, and may move the onsets by as much.", "The onsets share the error of HSE06's gap. In our tests on crystals other than halides to which it gave 4 to 6 eV, HSE06 missed 14 measured band gaps by 0.4 eV on average, nearly always too narrow, and 28 edges of absorption by as much, either way."]}, "run_times": {"this_property": ["HSE06 single point with band energies (9 atoms, 54 k-points, bands at 5 k-points): 7 s on 16 vCPUs (AMD EPYC).", "r²SCAN single point with independent-particle optics (9 atoms, 225 k-points, 56 bands, k·p interpolation between the k-points): 18 s on 4 vCPUs (Intel Xeon).", "r²SCAN single point with independent-particle optics (9 atoms, 225 k-points, 1 k-point for the optics, 22 empty bands): 6 s on 4 vCPUs (Intel Xeon).", "Together these used 3.5 vCPU-minutes."]}}